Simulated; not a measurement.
{"formula": "Ba3Pt2Zn4", "space_group": "C2/m", "property": "electric field gradients and quadrupole couplings", "method": {"name": "r²SCAN", "program": "dft", "known_error": "These runs use's own PAW data, which differ from the ground state's."}, "notes": ["The gradients are for atoms at rest. Vzz is the tensor's principal value of largest size. A coupling is the size of eQVzz/h, for the isotope's tabulated quadrupole moment Q (Stone, IAEA, INDC(NDS)-0833, 2021). A site's number counts its element's sites in the structure's order.", "Spin–orbit coupling is left out, which can move the gradients at and beside Pt. In our tests it moved some heavy elements' by next to nothing, and Bi's in Bi₂Se₃ by over half.", "We haven't compared a gradient at Pt with measurement, so the known error doesn't cover it."], "caution": "Some of these results are doubtful; see the notes after them.", "structure": {"cell": {"a": 12.167, "b": 4.425, "c": 9.125, "beta": 101.08}, "sites": [["Ba", "2a", 0, 0, 0], ["Ba", "4i", 0.33, 0, 0.343], ["Pt", "4i", 0.3866, 0, 0.7255], ["Zn", "4i", 0.0538, 0, 0.3781], ["Zn", "4i", 0.2781, 0, 0.9382]], "relaxed_in": "r²SCAN", "starting_structure": "a calculated one from the Alexandria database"}, "values": {"sites": {"Ba1": {"Vzz_1e21_V_per_m2": -8.5, "asymmetry": 0.55, "isotope": "137Ba", "quadrupole_coupling_size_MHz": 48.5, "highest_NQR_line_MHz": 25.4}, "Ba2": {"Vzz_1e21_V_per_m2": -7.56, "asymmetry": 0.39, "isotope": "137Ba", "quadrupole_coupling_size_MHz": 43.1, "highest_NQR_line_MHz": 22.1}, "Pt": {"Vzz_1e21_V_per_m2": 22.6, "asymmetry": 0.36, "Vzz_axis": "at 86° to its shortest bond (to Zn)"}, "Zn1": {"Vzz_1e21_V_per_m2": 8.55, "asymmetry": 0.41, "isotope": "67Zn", "quadrupole_coupling_size_MHz": 25.2, "highest_NQR_line_MHz": 7.34}, "Zn2": {"Vzz_1e21_V_per_m2": 7.38, "asymmetry": 0.75, "isotope": "67Zn", "quadrupole_coupling_size_MHz": 21.8, "highest_NQR_line_MHz": 6.01}}}, "ground_state": {"method": "r²SCAN", "program": "dft", "energy_above_hull_meV_per_atom": 37, "magnetic_order": "none"}, "notes_on_the_results": {"notes": ["By Löwdin's projections in the DFT code, Pt's d orbitals hold 9.31 electrons, and dxy + dx²−y² − (dxz + dyz)/2 − dz² is −0.01, with z along the axis of Vzz. These counts move charge from anions to cations, so they compare only between sites with like neighbours, and to about 0.03 electron. A positive imbalance makes Vzz more positive, but uneven p orbitals, which aren't counted, often outweigh it.", "The gradient at Pt is what is left of large parts that cancel.", "At Ba1, Ba2, Zn1 and Zn2, a coarser mesh of k-points may change the gradient by up to a quarter, or by 0.04 × 10²¹ V/m² where it is small."]}, "run_times": {"this_property": ["r²SCAN single point with electric field gradients (9 atoms, 1,800 k-points): 84 s on 16 vCPUs (Intel Xeon).", "r²SCAN single point with electric field gradients on a coarser k-mesh as a check (9 atoms, 810 k-points): 1.7 min on 4 vCPUs (Intel Xeon).", "r²SCAN single point (9 atoms, 400 k-points): 19 s on 16 vCPUs (AMD EPYC).", "Together these used 34 vCPU-minutes."]}}